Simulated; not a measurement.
{"formula": "Rh8InSb2", "space_group": "Immm", "property": "Bader charges", "method": {"name": "r²SCAN, with Bader's analysis of the density", "program": "our DFT code", "known_error": "In our tests on over 100 crystals, our DFT code's and VASP's mean charges of an element differed by 0.01 e in the median, and by about 0.3 e at most, in perchlorates, where our DFT code's match a calculation with all the electrons."}, "notes": ["Sites are numbered by element in the order of the structure's list, and are given only where an element's atoms differ by 0.05 e or more.", "A Bader charge is not an oxidation state: in a salt it's usually smaller, and in an alloy it also counts how the atoms share the space.", "Our own script averages the atoms' charges, and gives any maximum of the density on a bond between two like atoms of a non-metal or metalloid to those atoms.", "Electrons between the atoms, as in an electride, count as an atom's unless the density has a maximum there.", "The values leave out spin–orbit coupling."], "structure": {"cell": {"a": 4.04, "b": 7.247, "c": 12.052}, "sites": [["Rh", "4g", 0, 0.2643, 0], ["Rh", "4i", 0, 0, 0.1598], ["Rh", "8l", 0, 0.2457, 0.3307], ["In", "2b", 0, 0.5, 0.5], ["Sb", "4j", 0.5, 0, 0.3319]], "relaxed_in": "r²SCAN", "starting_structure": "a calculated one from the Alexandria database"}, "values": {"mean_charges_e": {"Rh": -0.26, "In": 0.82, "Sb": 0.62}, "charges_of_unlike_sites_e": {"Rh1": -0.29, "Rh2": -0.16, "Rh3": -0.29}, "mean_basin_volumes_Å3": {"Rh": 16.2, "In": 13.5, "Sb": 16.9}}, "ground_state": {"method": "r²SCAN", "program": "our DFT code", "energy_above_hull_meV_per_atom": 82, "magnetic_order": "none"}, "run_times": {"this_property": ["Our DFT code, r²SCAN single point with Bader charges (11 atoms, 480 k-points): 67 s on 4 vCPUs (Intel Xeon)."]}}